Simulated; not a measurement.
{"formula": "Ca3Si2O7", "space_group": "P2_1/c", "property": "phonon spectrum", "method": {"name": "harmonic phonons by finite displacements in r²SCAN", "program": "The DFT code for the forces and phonopy 4.13 for the interpolation, with our own scripts for the force constants and sums", "known_error": "In our tests of r²SCAN on insulators without moments, the highest optical frequency at Γ, without any longitudinal shift, was typically 1.3% from the measured one (91 crystals) and the entropy at 298 K 1.2% (62), with nine in ten within about 6 and 4%, but one soft polar mode was 30% too low."}, "notes": ["The force constants are from frozen waves at 8 distinct wavevectors, on a superlattice that is at least 15 Å across.", "The LO–TO splitting is from Born charges and ε∞ found by perturbation theory with r²SCAN.", "The optical frequencies at Γ are without the shift of the longitudinal modes.", "The sums over the modes are given whether or not the crystal survives to each temperature, and leave out anharmonicity and thermal expansion.", "An instability between the calculated wavevectors could be missed, as could a weak one to a uniform strain.", "The Debye temperature is that of a Debye spectrum with the same mean frequency, and can lie far from the usual one, which rests on the sound waves.", "The dispersion's lines are in the reciprocal axes of the conventional cell, and run from Γ up to the wave that doubles the primitive cell. A point with * is interpolated, which is least sure for the lowest branches, and can make a real mode imaginary. At ζ = 0 the longitudinal modes have their shift for that direction. Only the lowest and the highest modes are listed, and … stands for the rest.", "Wavevectors q are in the reciprocal axes of the conventional cell.", "The remaining notes are on the crystal's structure and ground state.", "The gap in r²SCAN is typically 20 to 30% too narrow, by our tests."], "values": {"has_imaginary_modes": false, "highest_frequency_cm-1": 1057, "optical_frequencies_at_gamma_cm-1": [62, 72, 95, 107, 116, 118, 125, 129, 130, 132, 132, 138, 140, 143, 146, 148, 153, 156, 156, 164, 164, 168, 170, 173, 175, 175, 183, 185, 185, 186, 188, 194, 199, 204, 210, 211, 212, 221, 222, 222, 227, 229, 232, 234, 242, 244, 246, 249, 250, 251, 253, 257, 259, 265, 266, 269, 271, 279, 282, 284, 285, 287, 290, 294, 297, 311, 313, 318, 322, 323, 331, 337, 345, 346, 349, 351, 355, 362, 365, 370, 372, 395, 410, 416, 416, 446, 448, 451, 452, 459, 466, 468, 474, 475, 476, 498, 505, 509, 523, 524, 524, 528, 533, 541, 547, 550, 552, 553, 555, 654, 664, 670, 683, 847, 847, 850, 854, 895, 903, 910, 914, 937, 944, 945, 948, 952, 953, 957, 957, 963, 965, 967, 974, 982, 984, 990, 998, 1002, 1010, 1014, 1050], "highest_longitudinal_frequency_at_gamma_cm-1": 1057, "frequencies_at_zone_boundary_cm-1": {"q = (0, 1/2, 0)": [57, 57, 72, 72, 86, 86, 100, 100, 118, 118, 127, 127, 134, 134, 138, 138, 142, 142, 150, 150, 158, 158, 162, 162, 169, 169, 174, 174, 177, 177, 185, 185, 192, 192, 198, 198, 204, 204, 212, 212, 220, 220, 227, 227, 234, 234, 239, 239, 244, 244, 249, 249, 255, 255, 259, 259, 267, 267, 271, 271, 278, 278, 280, 280, 296, 296, 306, 306, 315, 315, 319, 319, 336, 336, 339, 339, 350, 350, 366, 366, 367, 367, 369, 369, 406, 406, 416, 416, 447, 447, 454, 454, 459, 459, 474, 474, 478, 478, 498, 498, 519, 519, 528, 528, 532, 532, 543, 543, 550, 550, 556, 556, 663, 663, 677, 677, 848, 848, 851, 851, 898, 898, 916, 916, 942, 942, 948, 948, 952, 952, 956, 956, 965, 965, 973, 973, 982, 982, 997, 997, 1019, 1019, 1053, 1053], "q = (0, 0, 1/2)": [71, 71, 73, 73, 91, 91, 97, 97, 110, 110, 121, 121, 122, 122, 138, 138, 149, 149, 151, 151, 158, 158, 162, 162, 170, 170, 171, 171, 178, 178, 190, 190, 195, 195, 200, 200, 208, 208, 209, 209, 217, 217, 225, 225, 232, 232, 235, 235, 241, 241, 249, 249, 256, 256, 265, 265, 269, 269, 276, 276, 280, 280, 284, 284, 291, 291, 307, 307, 314, 314, 319, 319, 330, 330, 336, 336, 346, 346, 360, 360, 365, 365, 372, 372, 404, 404, 419, 419, 444, 444, 451, 451, 466, 466, 477, 477, 493, 493, 506, 506, 511, 511, 517, 517, 536, 536, 546, 546, 549, 549, 561, 561, 662, 662, 673, 673, 851, 851, 858, 858, 898, 898, 911, 911, 942, 942, 948, 948, 955, 955, 958, 958, 970, 970, 977, 977, 985, 985, 996, 996, 1022, 1022, 1033, 1033], "q = (0, 1/2, 1/2)": [76, 76, 87, 87, 90, 90, 95, 95, 115, 115, 117, 117, 131, 131, 141, 141, 149, 149, 150, 150, 156, 156, 157, 157, 170, 170, 173, 173, 179, 179, 183, 183, 195, 195, 201, 201, 210, 210, 211, 211, 222, 222, 226, 226, 227, 227, 236, 236, 242, 242, 246, 246, 253, 253, 265, 265, 266, 266, 272, 272, 278, 278, 278, 278, 293, 293, 302, 302, 312, 312, 325, 325, 335, 335, 338, 338, 354, 354, 355, 355, 368, 368, 371, 371, 408, 408, 413, 413, 444, 444, 452, 452, 470, 470, 476, 476, 493, 493, 500, 500, 513, 513, 515, 515, 536, 536, 544, 544, 548, 548, 560, 560, 668, 668, 668, 668, 853, 853, 853, 853, 899, 899, 911, 911, 943, 943, 950, 950, 954, 954, 957, 957, 967, 967, 973, 973, 984, 984, 993, 993, 1033, 1033, 1035, 1035], "q = (1/2, 0, 1/2)": [76, 76, 85, 85, 104, 104, 112, 112, 117, 117, 132, 132, 134, 134, 136, 136, 140, 140, 151, 151, 162, 162, 166, 166, 177, 177, 180, 180, 184, 184, 190, 190, 196, 196, 198, 198, 204, 204, 206, 206, 220, 220, 221, 221, 229, 229, 232, 232, 237, 237, 244, 244, 254, 254, 255, 255, 262, 262, 271, 271, 278, 278, 282, 282, 290, 290, 298, 298, 311, 311, 324, 324, 334, 334, 341, 341, 351, 351, 354, 354, 368, 368, 376, 376, 402, 402, 423, 423, 441, 441, 454, 454, 465, 465, 470, 470, 486, 486, 489, 489, 519, 519, 524, 524, 534, 534, 545, 545, 559, 559, 563, 563, 666, 666, 671, 671, 850, 850, 856, 856, 901, 901, 915, 915, 940, 940, 947, 947, 951, 951, 960, 960, 964, 964, 973, 973, 991, 991, 998, 998, 1014, 1014, 1042, 1042], "q = (1/2, 0, 0)": [77, 81, 84, 87, 88, 98, 107, 110, 112, 114, 116, 123, 128, 134, 145, 146, 149, 151, 156, 160, 165, 167, 168, 171, 171, 173, 178, 184, 185, 186, 186, 188, 194, 198, 199, 201, 202, 205, 207, 210, 212, 215, 221, 226, 226, 230, 235, 236, 238, 242, 243, 246, 252, 254, 256, 260, 262, 263, 266, 269, 273, 273, 276, 281, 282, 288, 310, 311, 312, 316, 317, 321, 326, 335, 338, 339, 344, 348, 350, 362, 371, 376, 379, 391, 401, 402, 412, 431, 439, 445, 446, 456, 466, 466, 468, 471, 475, 476, 490, 502, 507, 514, 521, 535, 535, 541, 543, 549, 558, 558, 564, 564, 659, 667, 673, 678, 852, 854, 857, 868, 901, 902, 905, 914, 940, 941, 946, 946, 950, 952, 953, 963, 966, 972, 973, 980, 982, 988, 996, 1004, 1013, 1020, 1025, 1040], "q = (1/2, 1/2, 0)": [77, 77, 93, 93, 97, 97, 107, 107, 111, 111, 124, 124, 131, 131, 133, 133, 145, 145, 147, 147, 160, 160, 167, 167, 175, 175, 177, 177, 184, 184, 191, 191, 201, 201, 205, 205, 210, 210, 217, 217, 225, 225, 226, 226, 231, 231, 235, 235, 240, 240, 245, 245, 249, 249, 255, 255, 267, 267, 268, 268, 274, 274, 277, 277, 284, 284, 303, 303, 308, 308, 323, 323, 328, 328, 340, 340, 343, 343, 355, 355, 373, 373, 380, 380, 409, 409, 416, 416, 442, 442, 453, 453, 462, 462, 472, 472, 477, 477, 495, 495, 518, 518, 529, 529, 536, 536, 542, 542, 555, 555, 567, 567, 660, 660, 676, 676, 853, 853, 858, 858, 900, 900, 912, 912, 942, 942, 948, 948, 951, 951, 955, 955, 969, 969, 977, 977, 986, 986, 991, 991, 1022, 1022, 1040, 1040], "q = (1/2, 1/2, 1/2)": [82, 82, 94, 94, 97, 97, 110, 110, 118, 118, 121, 121, 128, 128, 133, 133, 142, 142, 154, 154, 166, 166, 166, 166, 176, 176, 177, 177, 184, 184, 190, 190, 194, 194, 198, 198, 207, 207, 217, 217, 223, 223, 223, 223, 232, 232, 237, 237, 239, 239, 249, 249, 250, 250, 255, 255, 260, 260, 263, 263, 277, 277, 280, 280, 292, 292, 301, 301, 316, 316, 325, 325, 328, 328, 330, 330, 350, 350, 354, 354, 369, 369, 374, 374, 410, 410, 416, 416, 444, 444, 453, 453, 464, 464, 474, 474, 486, 486, 489, 489, 521, 521, 528, 528, 529, 529, 545, 545, 555, 555, 563, 563, 669, 669, 669, 669, 851, 851, 853, 853, 900, 900, 915, 915, 942, 942, 948, 948, 950, 950, 962, 962, 969, 969, 971, 971, 984, 984, 987, 987, 1027, 1027, 1043, 1043]}, "dispersion_cm-1": {"(ζ, 0, 0)": {"ζ = 0": [0, 0, 0, 62, 72, 95, 116, 118, 118, 125, 129, 130, 132, 134, 138, 140, 143, "…", 1000, 1010, 1014, 1018, 1050], "ζ = 1/4*": [45, 47, 79, 83, 90, 105, 110, 117, 119, 120, 120, 125, 129, 132, 136, "…", 1003, 1005, 1022, 1023, 1043], "ζ = 1/2": [77, 81, 84, 87, 88, 98, 107, 110, 112, 114, 116, 123, 128, 134, 145, "…", 1004, 1013, 1020, 1025, 1040]}, "(0, ζ, 0)": {"ζ = 0": [0, 0, 0, 62, 72, 95, 107, 116, 118, 126, 129, 130, 132, 132, 138, 140, 143, "…", 1002, 1010, 1014, 1050, 1057], "ζ = 1/4*": [33, 39, 63, 68, 72, 95, 98, 106, 117, 123, 129, 130, 132, 132, 137, "…", 997, 1014, 1018, 1051, 1056], "ζ = 1/2": [57, 57, 72, 72, 86, 86, 100, 100, 118, 118, 127, 127, 134, 134, 137, 137, 142, 142, 150, 150, 158, 158, 163, 163, 169, 169, 174, 174, 177, 177, "…", 973, 973, 982, 982, 997, 997, 1019, 1019, 1053, 1053]}, "(0, 0, ζ)": {"ζ = 0": [0, 0, 0, 62, 72, 95, 109, 116, 118, 125, 129, 131, 132, 136, 138, 140, 143, "…", 1002, 1010, 1014, 1029, 1050], "ζ = 1/4*": [38, 41, 59, 69, 79, 95, 101, 104, 113, 119, 124, 124, 130, 135, 136, "…", 998, 1016, 1018, 1027, 1045], "ζ = 1/2": [71, 71, 73, 73, 91, 91, 97, 97, 109, 109, 121, 121, 122, 122, 138, 138, 149, 149, 151, 151, 158, 158, 162, 162, 170, 170, 171, 171, 178, 178, "…", 977, 977, 985, 985, 996, 996, 1022, 1022, 1033, 1033]}}, "density_of_states": {"bin_width_cm-1": 100, "percent_of_modes": [4, 20, 22, 12, 11, 9, 3, 0, 4, 13, 3]}, "mean_frequency_cm-1": 429, "mean_frequency_by_element_cm-1": {"Ca": 217, "Si": 594, "O": 472}, "debye_temperature_of_the_mean_frequency_K": 822, "widest_gap_cm-1": 164, "branch_groups": [{"branches": 88, "range_cm-1": [0, 431], "kinetic_energy_percent": {"O": 51, "Ca": 40}}, {"branches": 24, "range_cm-1": [439, 570], "kinetic_energy_percent": {"O": 77, "Si": 20}}, {"branches": 4, "range_cm-1": [654, 683], "kinetic_energy_percent": {"O": 51, "Si": 48}}, {"branches": 4, "range_cm-1": [847, 872], "kinetic_energy_percent": {"O": 85, "Si": 14}}, {"branches": 4, "range_cm-1": [895, 919], "kinetic_energy_percent": {"O": 75, "Si": 25}}, {"branches": 20, "range_cm-1": [937, 1057], "kinetic_energy_percent": {"O": 62, "Si": 38}}], "zero_point_energy_meV_per_atom": 79.7, "vibrational_free_energy_meV_per_atom": {"50 K": 80, "100 K": 78, "200 K": 71, "298 K": 56, "600 K": -23, "1000 K": -180}, "vibrational_entropy_J_per_K_mol_atoms": {"50 K": 0.8, "100 K": 3.9, "200 K": 11.2, "298 K": 17.5, "600 K": 31.6, "1000 K": 43.5}, "isochoric_heat_capacity_J_per_K_mol_atoms": {"50 K": 2.2, "100 K": 7.2, "200 K": 13.9, "298 K": 17.6, "600 K": 22.3, "1000 K": 23.9}, "isochoric_specific_heat_at_298_K_J_per_g_K": 0.731, "mean_on_site_force_constant_N_per_m": {"Ca": 133, "Si": 761, "O": 288}, "rms_displacement_along_one_axis_at_298_K_Å": {"Ca": 0.086, "Si": 0.069, "O": 0.094}, "rms_displacement_along_one_axis_at_0_K_Å": {"Ca": 0.048, "Si": 0.042, "O": 0.059}, "rms_displacement_by_axis_at_298_K_Å": {"Ca": {"a": 0.087, "b": 0.088, "c": 0.08}, "Si": {"a": 0.068, "b": 0.069, "c": 0.072}, "O": {"a": 0.098, "b": 0.089, "c": 0.095}}}, "measured": ["Measured: heat capacity 51.24 cal/(mol K) (298 K).", "Measured: standard entropy 50.38 cal/(mol K) (rankinite, 298 K).", "Measured: standard entropy 210.87 J/(mol K) (298 K)."], "structure": {"cell": {"a": 7.858, "b": 8.89, "c": 10.559, "beta": 119.5}, "sites": [["Ca", "4e", 0.2094, 0.0751, 0.1684], ["Ca", "4e", 0.2849, 0.093, 0.8412], ["Ca", "4e", 0.2896, 0.5587, 0.0089], ["Si", "4e", 0.016, 0.2155, 0.4102], ["Si", "4e", 0.4325, 0.734, 0.296], ["O", "4e", 0.0266, 0.1036, 0.9015], ["O", "4e", 0.0671, 0.1629, 0.5729], ["O", "4e", 0.1567, 0.1415, 0.3568], ["O", "4e", 0.21, 0.6543, 0.2029], ["O", "4e", 0.4214, 0.602, 0.8571], ["O", "4e", 0.451, 0.1021, 0.089], ["O", "4e", 0.4924, 0.2392, 0.3217]], "relaxed_in": "r²SCAN", "starting_structure": "a measured one from the Crystallography Open Database"}, "ground_state": {"method": "r²SCAN", "program": "dft", "energy_above_hull_meV_per_atom": 5, "magnetic_order": "none"}, "notes_on_the_results": {"notes": ["The zone's boundary is listed only where a wave doubles the cell. The softest mode there has 44% of its kinetic energy on O, 40% on Ca and 16% on Si, and moves the atoms mostly along a. O moves furthest."]}, "run_times": {"this_property": ["r²SCAN single point, 327 runs: from 20 s (48 atoms, 32 k-points) to 3.8 min (96 atoms, 16 k-points) on 16 vCPUs (AMD EPYC), summing to 4.3 h.", "r²SCAN DFPT permittivity and Born charges with their ground state (48 atoms, 16 k-points, further k-points of its own for the field's response): 93 s on 16 vCPUs (AMD EPYC).", "phonopy, phonon spectrum and thermal properties from given force constants (48 atoms): 16 s on 4 vCPUs (AMD EPYC).", "phonopy, phonon density of states from given force constants (48 atoms): 5 s on 4 vCPUs (AMD EPYC).", "phonopy, phonon dispersion from given force constants (48 atoms): 3 s on 4 vCPUs (AMD EPYC).", "Together these used 69 vCPU-hours."]}}